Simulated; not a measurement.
{"formula": "FeRhIrPd", "space_group": "P4mm", "property": "electric field gradients and quadrupole couplings", "method": {"name": "r²SCAN", "program": "our DFT code", "known_error": "These runs use our DFT code's usual PAW data, as the ground state did."}, "notes": ["The gradients are for atoms at rest. Vzz is the tensor's principal value of largest size. A coupling is the size of eQVzz/h, for the isotope's tabulated quadrupole moment Q (Stone, IAEA, INDC(NDS)-0833, 2021).", "Spin–orbit coupling is left out, which can move the gradients at and beside Ir. In our tests it moved some heavy elements' by next to nothing, and Bi's in Bi₂Se₃ by over half.", "The gradients are those of the magnetic state, whose order, uneven filling of the orbitals or slight distortion can give a site a gradient or an asymmetry that the structure's symmetry forbids. Where it makes a site's atoms differ, the largest is given. An NQR line leaves out the hyperfine field of that order, which would split it.", "The remaining notes are on the crystal's structure and ground state.", "r²SCAN puts the magnetic metals Cr, Fe and Co too low in energy beside many of their compounds, so one that has been made can seem unstable, most of all where that element is among its competing phases.", "r²SCAN can give a metal moments that are too large, or that the real one lacks, and can choose the wrong order."], "caution": "Some of these results are doubtful; see the notes after them.", "structure": {"cell": {"a": 2.73, "c": 7.434}, "sites": [["Fe", "1a", 0, 0, 0], ["Rh", "1a", 0, 0, 0.4847], ["Ir", "1b", 0.5, 0.5, 0.2321], ["Pd", "1b", 0.5, 0.5, 0.7544]], "relaxed_in": "r²SCAN", "starting_structure": "a calculated one from the Alexandria database"}, "values": {"sites": {"Fe": {"Vzz_1e21_V_per_m2": -1.45, "asymmetry": 0.0}, "Rh": {"Vzz_1e21_V_per_m2": -0.51, "asymmetry": 0.0}, "Ir": {"Vzz_1e21_V_per_m2": 2.3, "asymmetry": 0.0, "Vzz_axis": "along c", "isotope": "191Ir", "quadrupole_coupling_size_MHz": 45.5, "highest_NQR_line_MHz": 22.7}, "Pd": {"Vzz_1e21_V_per_m2": 3.51, "asymmetry": 0.0, "isotope": "105Pd", "quadrupole_coupling_size_MHz": 56.0, "highest_NQR_line_MHz": 16.8}}}, "ground_state": {"method": "r²SCAN", "program": "our DFT code", "energy_above_hull_meV_per_atom": 90, "magnetic_order": "antiferromagnetic"}, "notes_on_the_results": {"notes": ["By Löwdin's projections in our DFT code, Ir's d orbitals hold 7.94 electrons, and dxy + dx²−y² − (dxz + dyz)/2 − dz² is −0.06, with z along the axis of Vzz. These counts move charge from anions to cations, so they compare only between sites with like neighbours, and to about 0.03 electron. A positive imbalance makes Vzz more positive, but uneven p orbitals, which aren't counted, often outweigh it.", "The gradient at Pd is what is left of large parts that cancel. In our repeats of gradients over 0.3 × 10²¹ V/m² that passed our other checks, our DFT code's and VASP's sizes differed by over a quarter at 3 of 36 sites of Pd.", "The gradient at Ir is less sure than the known error says.", "At Fe, Rh and Pd, a coarser mesh of k-points may change the gradient by up to a quarter, or by 0.04 × 10²¹ V/m² where it is small.", "The remaining notes are on the crystal's structure and ground state.", "Against the structure on which the magnetic orders were first compared, the lowest one's relaxation strains the crystal by up to 1.8% and shifts atoms by up to 0.05 Å."]}, "run_times": {"this_property": ["Our DFT code, r²SCAN single point with electric field gradients (8 atoms, 3,584 k-points, spin-polarised): 2.3 min on 16 vCPUs (Intel Xeon).", "Our DFT code, r²SCAN single point with electric field gradients on a coarser k-mesh as a check (8 atoms, 1,690 k-points, spin-polarised): 5.8 min on 4 vCPUs (Intel Xeon).", "Our DFT code, r²SCAN single point (8 atoms, 810 k-points, spin-polarised): 44 s on 4 vCPUs (AMD EPYC).", "Together these used 63 vCPU-minutes."]}}